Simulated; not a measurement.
{"property": "capture of carriers at a defect's level", "host": "zinc-blende ZnS", "formula": "ZnS", "space_group": "F-43m", "defect": "Co on a site of Zn", "symbol": "Co_Zn", "level": "(0/-1)", "series": ["Capture at the levels of Co_Zn in zinc-blende ZnS", "Capture at the (0/-1) level of Co_Zn in zinc-blende ZnS, alone and with a neighbouring defect", "Capture at the (0/-1) level of defects on a site of Zn in zinc-blende ZnS", "Capture at the (0/-1) level of Co on a cation's site, in several hosts"], "method": "Every value is calculated by DFT, and not measured, in our plane-wave PAW DFT code. Each is under its method's name: the screened hybrid HSE06; DD-r²SCAN, which is r²SCAN with a share of 1/ε∞ = 0.184 of unscreened exact exchange; the middle-range hybrid HISS; or plain r²SCAN, whose gap is too narrow. The cell has 216 sites, on r²SCAN's lattice, with one mean-value k-point and smooth cutoffs centred on 390 eV (HSE06 and HISS) and 510 eV (DD-r²SCAN and r²SCAN). Each charge's start came from a search of many sites, shapes and spins in r²SCAN and HSE06. HSE06 relaxed those starts. To find two states that a downhill path joins, one charge's structure is then given the other charge and relaxed. Each method relaxed both states at those spins, and followed each along the line through the minima, with closed shells kept unpolarised. Lower electronic states were searched for at both minima's structures, and not at the other points. The points take a looser SCF tolerance than the default, which moved a test's energy by under 0.2 meV. Where the carrier leaves its orbital on the defect, the difference of the two curves is extended as a straight line. Levels have Kumagai and Oba's correction (Phys. Rev. B 89, 195205), and count from that method's own band edges. The ions beyond the cell are added, as a second vibration that a point charge displaces, to the relaxation energies, Huang–Rhys factors, light, barriers and cross-sections. Cross-sections follow Alkauskas, Yan and Van de Walle (Phys. Rev. B 90, 075202), on each method's anharmonic curves. All take HSE06's electron–phonon coupling with the bands within 26 meV of the edge, uncorrected for the cell's charge, and a point charge's Sommerfeld factor at HSE06's harmonic mean mass. That analysis is by our own code. There is no spin–orbit coupling, dispersion term, vibrational entropy or narrowing of the gap by vibrations.", "lab_check": {"result": "This kind missed most of the marks that were set before it was compared with measurements. Only its levels passed. The figures are HSE06's, mostly for Si, Ge and GaN, and no gate oxide or silicon nitride was checked.", "levels": "Passed in HSE06 and DD-r²SCAN, and missed in the other two. 55 of 57 were found, and missed by 0.13 eV on average (10% of the gap), and by up to 0.67. DD-r²SCAN's missed by 0.13, HISS's by 0.18 and r²SCAN's by 0.28. Differences within a host missed by 0.14 eV, which is 90% of their mean size, though those over 0.2 eV had the right sign in 93% of pairs. The only three in oxides (Ga₂O₃ and ZnO) were all about 0.4 eV too shallow (34 to 71% of their depth). HSE06's gaps of GaN and AlN are 8% too narrow, and the other hybrids' 5 to 16% too wide. Oxides' gaps may be further off.", "relaxation_energies": "Missed. 20 were too large by 0.17 eV on average (53% of the measured mean), as an offset and not a factor, and the other hybrids' were larger still. In GaN about 0.07 eV of that comes from how the measured ones are defined. Changes within a host were good to 28%, and those over 0.1 eV had the right sign in 96% of pairs. Ten phonon energies were 37% too low, largely as they leave out the ions beyond the cell.", "light": "Missed. All 16 energies were too low, by 0.45 eV on average (17%; DD-r²SCAN's missed by 12% and HISS's by 11%) and by up to 1.3 in ZnO, though changes over 0.2 eV within a host all had the right sign. Ten widths in GaN were within 11% on average, but their order was unreliable.", "cross_sections": "Missed badly. 30 of 44 got a value. The 16 that release under three times their relaxation energy were off by a median factor of 10, and by up to 10⁵. The other 14 were off by a median factor of about 6,000, and by up to 10¹⁰ or more, nearly all too low, as were all 7 at attractive centres.", "barriers": "Missed. The cross-sections' own had a value for only 11, which missed by 0.02 eV on average, or as much as their size. Of the 16 classical barriers on the curves, 8 were under 0.1 eV, and the rest were 0.12 to 2.3 eV. So a high barrier or a small cross-section here doesn't show that the real capture is slow."}, "known_error": "A random sample, of 69 levels of 25 defects, was repeated in HSE06 in a cell about twice as large, at one k-point. In gaps over 2 eV the levels moved by 0.3% of the gap on average, the relaxation energies by 1.5% of their mean and the barriers by 5% of theirs. In narrower gaps those were 1.3%, 7% and 27%, the last mostly in a few cases. Cross-sections typically moved under twofold, but at worst by over 10⁵ (in Ge). By the later, fuller set of those repeats, about one in nine distances between the minima, and one in seven Huang–Rhys factors, moved by 10% or more. Searching 26 crossings in all coordinates changed their barriers by about 20% of their mean, and lowered 5 by over 0.1 eV. In a small cell, VASP's HSE06 repeated 172 sums of the two relaxation energies to 0.3% of their mean in the wider gaps, and to 0.5% in the narrower. In one more it ended in another electronic state, and was 55% higher. A barrier that rests on an extended curve is rough. Searching 47 defects again, with three times the random moves, found a state that was over 0.1 eV lower at 5 of their 154 stable charges (3%), all in oxides.", "definitions": "Q is the mass-weighted distance along the straight line from the higher charge's minimum (x = 0) to the lower's (x = 1). A charge's relaxation energy is its energy at the other's structure above its own minimum. Its phonon energy is from the cell's curvature along Q about that minimum, and its Huang–Rhys factor counts the phonons in its relaxation. A barrier on the curves is the least classical energy at which the two states meet, with the carrier at its band's edge. Tunnelling or a crossing off the line can make a real activation energy far lower, and a repulsive centre's field adds to it. Marcus's is (released − λ)²/4λ, for the mean relaxation energy λ, where the two are within twofold. A capture is inverted if it releases more than the final charge's relaxation energy. Light's energies are vertical ones, between the level and that band's edge. They're given where they lie in the gap and both charges keep the carrier on the defect, and don't show that it glows. A width is at half height, for a Gaussian. It takes one vibration along the line for all those in the cell, and so is narrower than they would give wherever soft and stiff ones both take part. A cross-section is for direct capture by many phonons alone, into one final structure, and is the coefficient over √(3kT/m), with the density-of-states mass. It leaves out capture through excited or hydrogen-like states, other vibrations, Auger capture and light, so a real one can be far larger. The carrier is taken to be in its band, though many oxides trap holes by themselves. A host's atom between the sites, with an empty site beside it, has sometimes just swung aside by about 1 Å, with its bonds whole. A small v is a vacancy.", "band_gap_eV": {"HSE06": 3.38, "DD-r²SCAN": 3.94, "HISS": 3.92, "r²SCAN": 2.71}, "level_above_valence_band_eV": {"HSE06": 3.02, "DD-r²SCAN": 3.29, "HISS": 3.34, "r²SCAN": 2.3}, "distance_between_the_minima_u½Å": {"HSE06": 2.09, "DD-r²SCAN": 2.05, "HISS": 1.91, "r²SCAN": 2.08}, "longest_move_of_an_atom_Å": {"HSE06": 0.15, "DD-r²SCAN": 0.15, "HISS": 0.13, "r²SCAN": 0.15}, "part_of_each_relaxation_energy_from_ions_beyond_the_cell_eV": 0.08, "states": [{"charge": 0, "net_spin_μB": 3, "structure_in_HSE06": "One Co lies on a 4-fold site of Zn, with 4 S at 2.32 Å.", "relaxation_energy_eV": {"HSE06": 0.28, "DD-r²SCAN": 0.28, "HISS": 0.28, "r²SCAN": 0.27}, "phonon_energy_meV": {"HSE06": 19, "DD-r²SCAN": 20, "HISS": 21, "r²SCAN": 19}, "Huang_Rhys_factor": {"HSE06": 12.0, "DD-r²SCAN": 12.0, "HISS": 11.0, "r²SCAN": 12.0}}, {"charge": -1, "net_spin_μB": 2, "structure_in_HSE06": "One Co lies on a 4-fold site of Zn, with 4 S at 2.28 to 2.33 Å.", "relaxation_energy_eV": {"HSE06": 0.26, "DD-r²SCAN": 0.27, "HISS": 0.27, "r²SCAN": 0.25}, "phonon_energy_meV": {"HSE06": 19, "DD-r²SCAN": 19, "HISS": 21, "r²SCAN": 18}, "Huang_Rhys_factor": {"HSE06": 11.0, "DD-r²SCAN": 11.0, "HISS": 11.0, "r²SCAN": 11.0}}], "electron_capture": {"reaction": "Co_Zn(0) + e⁻ → Co_Zn(-1)", "centre": "neutral", "energy_released_eV": {"HSE06": 0.35, "DD-r²SCAN": 0.65, "HISS": 0.59, "r²SCAN": 0.41}, "barrier_on_the_curves_eV": {"HSE06": 0.01, "r²SCAN": 0.03}, "Marcus's_barrier_eV": {"HSE06": 0.01, "DD-r²SCAN": 0.13, "HISS": 0.09, "r²SCAN": 0.02}, "emitted_light_eV": {"HSE06": 0.09, "DD-r²SCAN": 0.38, "HISS": 0.31, "r²SCAN": 0.16}, "its_width_at_0_K_eV": {"DD-r²SCAN": 0.19, "HISS": 0.2}, "absorbed_light_that_frees_the_carrier_eV": {"HSE06": 0.63, "DD-r²SCAN": 0.93, "HISS": 0.87, "r²SCAN": 0.68}, "direct_multiphonon_cross_section_at_300_K_cm²": {"HSE06": 2.9e-15, "DD-r²SCAN": 5.6e-17, "HISS": 2.3e-16, "r²SCAN": 1.8e-15}, "its_range_among_the_hybrids_in_decades": 1.7, "in_HSE06": {"coupling_eV_per_u½Å": 0.011, "coupling_taken_at": "Co_Zn(-1)", "Sommerfeld_factor_at_300_K": 1.0, "coefficient_at_300_K_cm³_per_s": 7.6e-08, "cross_section_cm²": {"150 K": 4e-15, "450 K": 2.2e-15}, "its_activation_energy_near_300_K_eV": -0.01}}, "hole_capture": {"reaction": "Co_Zn(-1) + h⁺ → Co_Zn(0)", "centre": "attractive", "energy_released_eV": {"HSE06": 3.02, "DD-r²SCAN": 3.29, "HISS": 3.34, "r²SCAN": 2.3}, "barrier_on_the_curves_eV": {"HSE06": "over 2.5", "DD-r²SCAN": "over 2.5", "HISS": "over 2.5", "r²SCAN": "over 2.5"}, "Marcus's_barrier_eV": {"HSE06": "over 2.5", "DD-r²SCAN": "over 2.5", "HISS": "over 2.5", "r²SCAN": "over 2.5"}, "emitted_light_eV": {"HSE06": 2.75, "DD-r²SCAN": 3.0, "HISS": 3.06, "r²SCAN": 2.03}, "its_width_at_0_K_eV": {"HSE06": 0.2, "DD-r²SCAN": 0.21, "HISS": 0.21, "r²SCAN": 0.2}, "absorbed_light_that_frees_the_carrier_eV": {"HSE06": 3.29, "DD-r²SCAN": 3.55, "HISS": 3.61, "r²SCAN": 2.55}, "doubts_on_the_cross_section": "In HSE06 the capture releases over three times its relaxation energy, where one vibration gives far too little, and other routes usually take over. An attractive centre often captures much faster through its hydrogen-like states.", "direct_multiphonon_cross_section_at_300_K_cm²": {"HSE06": "under 1e-24", "DD-r²SCAN": "under 1e-24", "HISS": "under 1e-24", "r²SCAN": "under 1e-24"}, "in_HSE06": {"coupling_eV_per_u½Å": 0.0067, "coupling_taken_at": "Co_Zn(0)", "Sommerfeld_factor_at_300_K": 12.0}}, "agreement_between_methods": {"the_level_lies": {"in the gap's upper half": "HSE06, DD-r²SCAN, HISS and r²SCAN"}, "the_lower_barrier_on_the_curves_is": {"the electron's": "HSE06, DD-r²SCAN, HISS and r²SCAN"}, "the_electron's_capture_is": {"inverted": "HSE06, DD-r²SCAN, HISS and r²SCAN"}, "the_hole's_capture_is": {"inverted": "HSE06, DD-r²SCAN, HISS and r²SCAN"}, "range_of_λ_among_the_hybrids_as_percent_of_its_mean": 3}, "atoms_in_HSE06": {"orbital_that_takes_the_carrier": "By Löwdin's projections at x = 0.5 and one k-point, which can make like atoms differ, it has 84% on Co1 (mostly d) and 6% on S4 (mostly p), and 0% on the half of the atoms that is furthest from the defect.", "bonds_and_near_distances_that_change_most_Å_from_0_to_-1": ["Zn2–S2 2.336 → 2.291", "Zn1–S1 2.336 → 2.291", "Zn3–S3 2.336 → 2.291", "Zn4–S3 2.336 → 2.296", "Zn6–S1 2.336 → 2.296", "Zn5–S2 2.336 → 2.296"], "columns": "atom | place at x = 0, in Å from the defect's middle | move to x = 1, in Å | moments at x = 0 and 1, in μB | Bader charges likewise", "nearest_atoms": ["Co1 | 0.00 0.00 0.00 | -0.09 -0.09 0.09 | 2.61 1.88 | 1.02 0.61", "S1 | -1.34 1.34 -1.34 | 0.04 -0.01 0.01 | 0.07 0.02 | -0.99 -0.98", "S2 | 1.34 -1.34 -1.34 | -0.01 0.04 0.01 | 0.07 0.02 | -0.99 -0.98", "S3 | 1.34 1.34 1.34 | -0.01 -0.01 -0.04 | 0.07 0.02 | -0.99 -0.98", "S4 | -1.34 -1.34 1.34 | -0.06 -0.07 0.06 | 0.07 0.03 | -0.99 -1.00", "Zn1 | 0.00 2.69 -2.69 | -0.02 -0.03 0.03 | 0.01 0.00 | 0.98 0.97", "Zn2 | 2.69 0.00 -2.69 | -0.03 -0.02 0.03 | 0.01 0.00 | 0.98 0.97", "Zn3 | 2.69 2.69 0.00 | -0.03 -0.03 0.02 | 0.01 0.00 | 0.98 0.97", "Zn4 | 0.00 2.69 2.69 | 0.04 -0.03 -0.04 | 0.01 0.00 | 0.98 0.97", "Zn5 | 0.00 -2.69 -2.69 | 0.04 0.04 0.03 | 0.01 0.00 | 0.98 0.97", "Zn6 | -2.69 2.69 0.00 | 0.04 -0.03 -0.04 | 0.01 0.00 | 0.98 0.97"]}, "curves_in_HSE06": {"columns": "x | Q in u½Å | the cell's energy in eV above its own minimum, of Co_Zn(0) | of Co_Zn(-1). Brackets mark a point that the curve leaves out, as one charge's electrons are changing their state there or before it, and a dash one that wasn't obtained.", "points": ["-3.82 | -7.99 | 2.591 | –", "-2.78 | -5.80 | 1.393 | –", "-1.80 | -3.75 | 0.594 | (1.166)", "-0.86 | -1.79 | 0.137 | 0.595", "0.00 | 0.00 | 0.000 | 0.178", "0.25 | 0.52 | 0.012 | 0.101", "0.50 | 1.04 | 0.048 | 0.045", "0.75 | 1.57 | 0.108 | 0.011", "1.00 | 2.09 | 0.193 | 0.000", "1.88 | 3.92 | 0.689 | 0.145", "2.78 | 5.80 | 1.525 | 0.608", "3.68 | 7.68 | 2.702 | 1.406", "4.61 | 9.63 | 4.294 | 2.605"]}, "host_crystal": {"primitive_cell_Å": ["2.6951 -2.6951 0.0000", "-2.6951 0.0000 -2.6951", "2.6951 2.6951 0.0000"], "supercell_matrix": [[-3, 0, 3], [-3, 0, -3], [-3, -6, -3]], "nearest_image_Å": 16.2, "means_over_directions_in_r²SCAN": {"optical_permittivity": 5.43, "static_permittivity": 8.53, "mean_longitudinal_optical_phonon_meV": 42}, "masses_of_one_band_and_valley_in_HSE06": {"electron": {"density_of_states": 0.2, "harmonic_mean": 0.2}, "hole": {"density_of_states": 1.0, "harmonic_mean": 0.39}}}, "run_times": ["HSE06 relaxation and search for lower electronic states in our DFT code, 3 runs (216 atoms): 41 to 68 s each on one H100.", "HSE06 in our DFT code: both charges' relaxations, the points of both curves, and the searches for lower electronic states (216 atoms): 600 s on one H100.", "HSE06 relaxation of the perfect supercell, and band edges in the primitive cell, in our DFT code (216 atoms): 13 s on one H100.", "HSE06 electron–phonon couplings with the band edges in our DFT code (216 atoms): 464 s on one H100.", "DD-r²SCAN in our DFT code: both charges' relaxations, the points of both curves, and the searches for lower electronic states (216 atoms): 880 s on one H100.", "DD-r²SCAN relaxation of the perfect supercell, and band edges in the primitive cell, in our DFT code (216 atoms): 18 s on one H100.", "HISS in our DFT code: both charges' relaxations, the points of both curves, and the searches for lower electronic states (216 atoms): 719 s on one H100.", "HISS relaxation of the perfect supercell, and band edges in the primitive cell, in our DFT code (216 atoms): 24 s on one H100.", "r²SCAN in our DFT code: both charges' relaxations, the points of both curves, and the searches for lower electronic states (216 atoms): 4,991 s on 32 vCPUs (Intel Xeon 6975P-C).", "r²SCAN relaxation of the perfect supercell, and band edges in the primitive cell, in our DFT code (216 atoms): 54 s on 32 vCPUs (AMD EPYC 9755)."]}